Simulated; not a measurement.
{"formula": "Ba2SrPt4Sb3", "space_group": "P-4m2", "property": "plasma frequency and Fermi velocity", "method": {"name": "r²SCAN+rVV10", "program": "The DFT code and BoltzTraP2 26.3.1", "known_error": "In our tests on 28 metals, its plasma frequencies missed the measured ones by 13% in the median and were mostly too high, most of all in the magnets Fe and FeSn, at 1.7 and 2.6 times the measured."}, "notes": ["BoltzTraP2 interpolated the bands from 92 irreducible k-points. The sums over the Fermi surface are at 300 K, without spin–orbit coupling. The plasma frequency is Drude's, unscreened. All electrons are taken to have one mean free path λ, which isn't calculated. Correlations that make electrons heavier are left out."], "structure": {"cell": {"a": 4.763, "c": 11.065}, "sites": [["Ba", "2g", 0, 0.5, 0.2688], ["Sr", "1a", 0, 0, 0], ["Pt", "1c", 0.5, 0.5, 0.5], ["Pt", "1d", 0, 0, 0.5], ["Pt", "2g", 0, 0.5, 0.8526], ["Sb", "1b", 0.5, 0.5, 0], ["Sb", "2g", 0, 0.5, 0.6155]], "relaxed_in": "r²SCAN+rVV10", "starting_structure": "a calculated one from the Alexandria database"}, "values": {"plasma_frequency_eV": 3.26, "rms_fermi_velocity_1e5_m_per_s": 4.93, "resistivity_times_mean_free_path_1e-16_ohm_m2": 24.5, "lowest_plasma_frequency_eV": 2.76, "highest_plasma_frequency_eV": 3.48, "resistivity_times_mean_free_path_along_best_axis_1e-16_ohm_m2": 19.8, "resistivity_times_mean_free_path_along_worst_axis_1e-16_ohm_m2": 46.6}, "ground_state": {"method": "r²SCAN+rVV10", "program": "dft", "energy_above_hull_meV_per_atom": 101, "magnetic_order": "none"}, "notes_on_the_results": {"notes": ["The plasma frequency is 3.48 eV in the ab plane and 2.76 along c, with a root mean square of 3.26. On their own k-mesh, these sums have 0.42 states per eV and atom at the Fermi level.", "The resistivity times λ is 19.8 × 10⁻¹⁶ Ω m² in the ab plane and 46.6 along c, with a harmonic mean of 24.5."]}, "run_times": {"this_property": ["r²SCAN+rVV10 single point with band energies, 3 runs (10 atoms, 192 k-points): from 12 s (bands at 40 k-points) to 76 s (bands at 320 k-points) on 16 vCPUs (Intel Xeon), summing to 1.8 min.", "BoltzTraP2, band interpolation and Boltzmann transport, 2 runs (10 atoms, 6 bands): 4 s (40 irreducible k-points) and 4 s (92 irreducible k-points) on 4 vCPUs (AMD EPYC).", "Together these used 29 vCPU-minutes."]}}